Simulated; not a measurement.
{"formula": "Zr2CoIr2CuAl2", "space_group": "P-4m2", "property": "plasma frequency and Fermi velocity", "method": {"name": "r²SCAN", "program": "The DFT code and BoltzTraP2 26.3.1", "known_error": "In our tests on 28 metals, its plasma frequencies missed the measured ones by 13% in the median and were mostly too high, most of all in the magnets Fe and FeSn, at 1.7 and 2.6 times the measured."}, "notes": ["BoltzTraP2 interpolated the bands from 100 irreducible k-points. The sums over the Fermi surface are at 300 K, without spin–orbit coupling. The plasma frequency is Drude's, unscreened. All electrons are taken to have one mean free path λ, which isn't calculated. Correlations that make electrons heavier are left out.", "These are the figures of the magnetic order that is given, and can change much with that order.", "The remaining notes are on the crystal's structure and ground state.", "r²SCAN puts the magnetic metals Cr, Fe and Co too low in energy beside many of their compounds, so one that has been made can seem unstable, most of all where that element is among its competing phases.", "r²SCAN can give a metal moments that are too large, or that the real one lacks, and can choose the wrong order."], "values": {"plasma_frequency_eV": 3.7, "rms_fermi_velocity_1e5_m_per_s": 4.12, "resistivity_times_mean_free_path_1e-16_ohm_m2": 15.2, "lowest_plasma_frequency_eV": 3.67, "highest_plasma_frequency_eV": 3.71, "resistivity_times_mean_free_path_along_best_axis_1e-16_ohm_m2": 15.1, "resistivity_times_mean_free_path_along_worst_axis_1e-16_ohm_m2": 15.5}, "structure": {"cell": {"a": 4.423, "c": 6.276}, "sites": [["Zr", "2g", 0, 0.5, 0.2487], ["Co", "1a", 0, 0, 0], ["Ir", "1b", 0.5, 0.5, 0], ["Ir", "1d", 0, 0, 0.5], ["Cu", "1c", 0.5, 0.5, 0.5], ["Al", "2g", 0, 0.5, 0.7536]], "relaxed_in": "r²SCAN", "starting_structure": "a calculated one from the Open Quantum Materials Database"}, "ground_state": {"method": "r²SCAN", "program": "dft", "energy_above_hull_meV_per_atom": 34, "magnetic_order": "antiferromagnetic"}, "notes_on_the_results": {"notes": ["The plasma frequency is 3.71 eV in the ab plane and 3.67 along c, with a root mean square of 3.70. On their own k-mesh, these sums have 0.47 states per eV and atom at the Fermi level.", "The resistivity times λ is 15.1 × 10⁻¹⁶ Ω m² in the ab plane and 15.5 along c, with a harmonic mean of 15.2."]}, "run_times": {"this_property": ["r²SCAN single point with band energies, 3 runs (16 atoms, 360 k-points, spin-polarised): from 36 s (bands at 42 k-points) to 1.9 min (bands at 320 k-points) on 16 vCPUs (AMD EPYC), summing to 3.4 min.", "BoltzTraP2, band interpolation and Boltzmann transport, 2 runs (16 atoms, 12 bands): 8 s (42 irreducible k-points) and 9 s (100 irreducible k-points) on 4 vCPUs (AMD EPYC).", "Together these used 55 vCPU-minutes."]}}